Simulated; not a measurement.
{"formula": "Ba3SiO5", "space_group": "P-43m", "property": "phonon spectrum", "method": {"name": "harmonic phonons by finite displacements in r²SCAN", "program": "Our DFT code for the forces and phonopy 4.13 for the interpolation, with our own scripts for the force constants and sums", "known_error": "In our tests of r²SCAN, 11 of 136 crystals with a measured structure had an imaginary mode, and in 7 crystals whose lowest mode was at 20i to 73i cm⁻¹, VASP's lay within 9 cm⁻¹ of it."}, "notes": ["The force constants are from frozen waves at 6 distinct wavevectors, on a superlattice that is at least 19 Å across.", "The LO–TO splitting is from Born charges and ε∞ found by perturbation theory in our DFT code with r²SCAN.", "The optical frequencies at Γ are without the shift of the longitudinal modes.", "The zone's boundary is listed only where a wave doubles the cell.", "The dispersion's lines are in the reciprocal axes of the conventional cell, and run from Γ up to the wave that doubles the primitive cell. A point with * is interpolated, which is least sure for the lowest branches, and can make a real mode imaginary. At ζ = 0 the longitudinal modes have their shift for that direction.", "A negative frequency is an imaginary one.", "The remaining notes are on the crystal's structure and ground state.", "The gap in r²SCAN is typically 20 to 30% too narrow, by our tests."], "caution": "Some of these results are doubtful; see the notes after them.", "values": {"has_imaginary_modes": true, "most_imaginary_frequency_cm-1": -56, "most_imaginary_at": "R", "highest_frequency_cm-1": 915, "optical_frequencies_at_gamma_cm-1": [28, 28, 28, 119, 119, 119, 142, 142, 142, 166, 166, 166, 202, 202, 202, 391, 391, 486, 486, 486, 818, 858, 858, 858], "highest_longitudinal_frequency_at_gamma_cm-1": 914, "frequencies_at_zone_boundary_cm-1": {"R": [-56, -56, -56, 73, 73, 107, 107, 107, 142, 142, 142, 174, 180, 180, 180, 312, 312, 312, 346, 346, 505, 505, 505, 817, 872, 872, 872], "X": [53, 53, 64, 64, 90, 110, 110, 112, 116, 150, 150, 153, 153, 211, 211, 215, 230, 298, 353, 406, 485, 485, 507, 819, 858, 858, 915], "M": [57, 58, 58, 60, 94, 94, 103, 139, 141, 158, 158, 160, 167, 167, 185, 211, 333, 333, 335, 352, 495, 500, 500, 818, 872, 877, 877]}, "dispersion_cm-1": {"(ζ, 0, 0)": {"ζ = 0": [0, 0, 0, 28, 28, 28, 119, 119, 126, 142, 142, 142, 166, 166, 194, 202, 202, 314, 391, 391, 486, 486, 504, 818, 858, 858, 914], "ζ = 1/4*": [30, 30, 51, 51, 67, 75, 114, 114, 128, 147, 147, 159, 159, 173, 209, 209, 217, 306, 375, 400, 486, 486, 505, 818, 858, 858, 914], "ζ = 1/2": [53, 53, 64, 64, 90, 110, 110, 112, 116, 150, 150, 153, 153, 211, 211, 215, 230, 298, 353, 406, 485, 485, 507, 819, 858, 858, 915]}, "(ζ, ζ, 0)": {"ζ = 0": [0, 0, 0, 28, 28, 28, 119, 119, 126, 142, 142, 142, 166, 166, 194, 202, 202, 314, 391, 391, 486, 486, 504, 818, 858, 858, 914], "ζ = 1/4": [37, 51, 57, 62, 89, 95, 100, 113, 135, 148, 153, 158, 165, 175, 188, 213, 266, 315, 371, 373, 487, 494, 504, 819, 859, 866, 903], "ζ = 1/2": [57, 58, 58, 60, 94, 94, 103, 139, 141, 158, 158, 160, 167, 167, 185, 211, 333, 333, 335, 352, 495, 500, 500, 818, 872, 877, 877]}, "(ζ, ζ, ζ)": {"ζ = 0": [0, 0, 0, 28, 28, 28, 119, 119, 126, 142, 142, 142, 166, 166, 194, 202, 202, 314, 391, 391, 486, 486, 504, 818, 858, 858, 914], "ζ = 1/4*": [-32, 42, 42, 92, 92, 97, 97, 115, 141, 144, 159, 159, 174, 175, 175, 271, 271, 312, 359, 359, 495, 495, 504, 818, 866, 866, 895], "ζ = 1/2": [-56, -56, -56, 73, 73, 107, 107, 107, 142, 142, 142, 174, 180, 180, 180, 312, 312, 312, 346, 346, 505, 505, 505, 817, 872, 872, 872]}}, "density_of_states": {"bin_width_cm-1": 50, "percent_of_modes": [6, 14, 15, 19, 4, 3, 7, 6, 0, 7, 5, 0, 0, 0, 0, 0, 4, 10, 2], "percent_imaginary": 1.3}, "mean_frequency_cm-1": null, "zero_point_energy_meV_per_atom": null, "vibrational_entropy_J_per_K_mol_atoms": null, "isochoric_heat_capacity_J_per_K_mol_atoms": null}, "structure": {"cell": {"a": 5.488}, "sites": [["Ba", "3c", 0, 0.5, 0.5], ["Si", "1a", 0, 0, 0], ["O", "1b", 0.5, 0.5, 0.5], ["O", "4e", 0.173, 0.173, 0.173]], "relaxed_in": "r²SCAN", "starting_structure": "a calculated one from the Open Quantum Materials Database"}, "ground_state": {"method": "r²SCAN", "program": "our DFT code", "energy_above_hull_meV_per_atom": 89, "magnetic_order": "none"}, "notes_on_the_results": {"notes": ["There are imaginary modes at 2 of the 6 wavevectors that were calculated. The lowest calculated mode is 56i cm⁻¹ at R. It has 70% of its kinetic energy on Ba and 30% on O. O moves furthest. So the crystal would distort at 0 K, unless zero-point motion prevents it. Heat can make such a structure stable, which harmonic phonons can't show.", "The sums over the modes don't count as values, since they need every mode to be real. With every imaginary mode, which is 1.3% of all, taken as a real one of the same size, the sums over the zone give a mean frequency of 305 cm⁻¹, a zero-point energy of 56.7 meV per atom, and at 298 K an entropy of 28.4 and a heat capacity of 20.1 J/(K·mol of atoms). The lowest gap in the spectrum runs from 406 to 485 cm⁻¹.", "The remaining notes are on the crystal's structure and ground state.", "The crystal lies 89 meV per atom above another structure of this formula, a measured one (COD 2106454) in space group I4/mcm."]}, "run_times": {"this_property": ["Our DFT code, r²SCAN single point, 5 runs (9 atoms, 128 k-points): 8 to 18 s each on 4 vCPUs (AMD EPYC), summing to 79 s.", "Our DFT code, r²SCAN single point, 27 runs: from 7 s (18 atoms, 4×4×4 k-mesh) to 29 s (36 atoms, 32 k-points) on 16 vCPUs (AMD EPYC), summing to 7.6 min.", "Our DFT code, r²SCAN DFPT permittivity and Born charges with their ground state (9 atoms, 54 k-points, further k-points of its own for the field's response): 17 s on 4 vCPUs (AMD EPYC).", "phonopy, phonon spectrum and thermal properties from given force constants (9 atoms): 2 s on 4 vCPUs (AMD EPYC).", "phonopy, phonon density of states from given force constants (9 atoms): 1 s on 4 vCPUs (AMD EPYC).", "phonopy, phonon dispersion from given force constants (9 atoms): 2 s on 4 vCPUs (AMD EPYC).", "Together these used 2.1 vCPU-hours."]}}